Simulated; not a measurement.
{"formula": "BaTi3Nb4O17", "space_group": "Cmcm", "property": "elastic stiffness", "method": {"name": "r²SCAN, from the stresses under small strains with the atoms relaxed, at 0 K", "program": "dft", "known_error": "In our tests of r²SCAN on semiconductors and insulators without moments, the bulk modulus was typically 6% from the measured one (167 crystals), and the shear modulus 4%, mostly too high (57)."}, "notes": ["The remaining notes are on the crystal's structure and ground state.", "The gap in r²SCAN is typically 20 to 30% too narrow, by our tests."], "caution": "Some of these results are doubtful; see the notes after them.", "values": {"bulk_modulus_GPa": null, "shear_modulus_GPa": null, "young_modulus_GPa": null, "poisson_ratio": null, "elastically_stable": null, "elastic_constants_GPa": null, "density_g_per_cm3": 4.86}, "structure": {"cell": {"a": 6.643, "b": 8.989, "c": 21.179}, "sites": [["Ba", "4c", 0, 0.476, 0.25], ["Ti", "4a", 0, 0, 0], ["Ti", "8f", 0, 0.3868, 0.5563], ["Nb", "8f", 0, 0.1557, 0.6596], ["Nb", "8f", 0, 0.2355, 0.1052], ["O", "4c", 0, 0.7973, 0.25], ["O", "8f", 0, 0.0482, 0.1633], ["O", "8f", 0, 0.1674, 0.5628], ["O", "8f", 0, 0.3849, 0.6398], ["O", "8f", 0, 0.394, 0.043], ["O", "16h", 0.1949, 0.1115, 0.0506], ["O", "16h", 0.2034, 0.3181, 0.158]], "relaxed_in": "r²SCAN", "starting_structure": "a calculated one from the Open Quantum Materials Database"}, "ground_state": {"method": "r²SCAN", "program": "dft", "energy_above_hull_meV_per_atom": 15, "magnetic_order": "none"}, "notes_on_the_results": {"notes": ["Two cells with opposite strains lie on average 0.06 meV per atom lower than they would if their stress were linear in the strain, so the stresses give no reliable elastic constants. That happens where the structure is a shallow saddle at 0 K, so that a small strain of either sign tips its atoms off their places.", "A linear fit to the stresses all the same gives, in GPa, C₁₁ = 328, C₁₂ = 85.0, C₁₃ = 74.7, C₂₂ = 257, C₂₃ = 103, C₃₃ = 251, C₄₄ = 88.1, C₅₅ = 34.3, C₆₆ = 29.6 (atoms relaxed under strains of about 1%, x along a and y in the plane of a and b). Hill's mean of those gives a bulk modulus of 151 GPa and a shear modulus of 60.4 GPa. These numbers may be far off, and don't count as results."]}, "run_times": {"this_property": ["r²SCAN relaxation in a fixed cell for the elastic constants, 7 runs (50 atoms, 36 k-points): from 38 s (4 steps) to 2.1 min (10 steps) on 16 vCPUs (AMD EPYC), summing to 9.0 min."]}}